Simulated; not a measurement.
{"formula": "RbCeScSe5", "space_group": "Cmcm", "property": "refractive index and optical absorption", "method": {"name": "r²SCAN+rVV10 by independent particles, moved to HSE06's gap, without excitons, local fields, phonons or spin–orbit coupling", "program": "dft", "known_error": "In our tests on 54 crystals with direct gaps over 1.2 eV, it missed the refractive index measured below the gap by 3% on average, while Abbe numbers were about a quarter too high, and absorption near the edge was often only half the measured."}, "notes": ["The onsets share the error of HSE06's gap. In our three tests on gaps that end in an empty f level, HSE06 without spin–orbit coupling lay 0 to 1.1 eV above the measured optical gap.", "Coordinates of k are in the reciprocal axes of the conventional cell.", "The remaining notes are on the crystal's structure and ground state.", "r²SCAN leaves the 4f electron of trivalent Ce at the Fermi level, which can make an insulator a metal. A partly filled 4f shell has several states in r²SCAN, and a calculation can end in one that is up to 0.1 eV per atom above the lowest."], "caution": "Some of these results are doubtful; see the notes after them.", "values": {"refractive_index_at_long_wavelengths": 2.75, "electronic_permittivity": 7.57, "refractive_index_at_589_nm": 3.35, "refractive_index_at_589_nm_by_polarisation": {"along a": 3.53, "along b": 3.57, "along c": 3.09}, "birefringence_at_long_wavelengths": 0.194, "birefringence_at_589_nm": 0.482, "abbe_number": null, "onset_of_direct_absorption_at_1_per_μm_eV": 1.54, "onset_above_band_gap_eV": 0.21, "onset_of_direct_absorption_at_10_per_μm_eV": 1.97, "direct_absorption_at_589_nm_per_μm": 23, "efficiency_of_an_ideal_solar_cell_0.5_μm_thick_by_direct_absorption_percent": 26.8}, "structure": {"cell": {"a": 4.025, "b": 20.662, "c": 10.584}, "sites": [["Rb", "4c", 0, 0.1552, 0.25], ["Ce", "4c", 0, 0.3767, 0.25], ["Sc", "4a", 0, 0, 0], ["Se", "4c", 0, 0.9787, 0.25], ["Se", "8f", 0, 0.2113, 0.6383], ["Se", "8f", 0, 0.4119, 0.5185]], "relaxed_in": "r²SCAN+rVV10", "starting_structure": "a guess, made by putting other elements into another crystal's structure, and relaxing or resizing it with learned potentials"}, "ground_state": {"method": "r²SCAN+rVV10", "program": "dft", "energy_above_hull_meV_per_atom": 0, "magnetic_order": "none"}, "notes_on_the_results": {"notes": ["Every transition is moved up by 0.78 eV, which makes the least direct gap 1.43 eV, as in HSE06. The band gap in HSE06 is 1.33 eV, and without phonons nothing is absorbed between the two.", "The transition across r²SCAN+rVV10's least direct gap, at a point near k = (0.08, 0, 0), is weak: its Kane energy 2|p|²/m is 0.04 eV, as a mean over polarisations (0.07 along a, 0.04 along b and 0.00 along c). That is summed over the 3 transitions within about 0.03 eV of the lowest. The first transition at that point whose mean Kane energy is 1 eV or more lies 2.37 eV higher.", "Some polarisation reaches 1 per μm at 1.47 eV, and at 1.67 eV all of them do, a spread of 0.20 eV. By axis, it is first reached at 1.47 eV along a, 1.55 eV along b and 1.67 eV along c.", "Up to 8 eV, the mean ε₂, smoothed by 0.1 eV, has peaks of 6.8 at 2.2 eV, 5.7 at 4.6 eV, 6.3 at 5.4 eV and 8.4 at 6.9 eV.", "Light of 589 nm lies above the direct gap, so the index there is the real part of a complex one, which we haven't tested and which can change fast with the wavelength. The mean index doesn't rise from 656 nm to 486, where it is 3.45 and 2.85, so it has no Abbe number.", "Sunlight (AM1.5G) offers 35.2 mA/cm² above the band gap of 1.33 eV, of which a film 500 nm thick on a mirror, with no reflection at its front, absorbs 28.2 by direct transitions. With only the radiative loss of a perfect absorber with that gap, a film's efficiency would be 26.8%. That is as uncertain as the absorption near the edge.", "The shift exceeds the gap that it corrects, so the strength of the absorption near the edge is uncertain. Local fields, which are strong in a molecule or a molecular ion, would lower the index most along its bonds, and can halve the birefringence. r²SCAN+rVV10 misplaces the f levels of Ce, so the transitions from or to them are unreliable.", "Spin–orbit coupling, which is left out, narrows the least direct gap by 0.15 eV, and may move the onsets by as much.", "The remaining notes are on the crystal's structure and ground state.", "In r²SCAN+rVV10, a gap as narrow as this crystal's is often half the real one, or less.", "Its Ce comes out tetravalent, with no moment, which is doubtful in a compound without N, O, F or Cl: in our tests Ce was trivalent in all 30 such compounds that had a gap and a measured structure, though most of their formulas ask for that. So the real crystal, if it exists, may have moments on Ce, and then a narrower gap or none, whatever the method's usual error."]}, "run_times": {"this_property": ["HSE06 single point with band energies (16 atoms, 60 k-points, bands at 4 k-points): 5.8 min on 32 vCPUs (Intel Xeon).", "r²SCAN+rVV10 single point with independent-particle optics (16 atoms, 80 k-points, 225 bands, k·p interpolation between the k-points): 3.9 min on 4 vCPUs (Intel Xeon).", "r²SCAN+rVV10 single point with independent-particle optics (16 atoms, 80 k-points, 1 k-point for the optics, 59 empty bands): 2.1 min on 4 vCPUs (Intel Xeon).", "Together these used 3.5 vCPU-hours."]}}